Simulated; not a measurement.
{"formula": "RbBaUI6", "space_group": "P-31c", "property": "electric field gradients and quadrupole couplings", "method": {"name": "r²SCAN+U (U = 1 eV on uranium)", "program": "dft", "known_error": "In our tests on 74 crystals, none a known magnet or with a U, 83 quadrupole couplings lay typically 10% from the measured ones, but small ones can be far off, and in four salts with nearly degenerate d orbitals Fe's Mössbauer splittings were mostly 1.6 to 3 times too large."}, "notes": ["The gradients are for atoms at rest. Vzz is the tensor's principal value of largest size. A coupling is the size of eQVzz/h, for the isotope's tabulated quadrupole moment Q (Stone, IAEA, INDC(NDS)-0833, 2021).", "Spin–orbit coupling is left out, which can move the gradients at and beside U and I. In our tests it moved some heavy elements' by next to nothing, and Bi's in Bi₂Se₃ by over half.", "The gradients are those of the magnetic state, whose order, uneven filling of the orbitals or slight distortion can give a site a gradient or an asymmetry that the structure's symmetry forbids. Where it makes a site's atoms differ, the largest is given. An NQR line leaves out the hyperfine field of that order, which would split it.", "The remaining notes are on the crystal's structure and ground state.", "The ground state's moments on uranium are the spins alone, without the orbital moments that spin–orbit coupling brings. The real moments on uranium, and their order, may be quite different, or they may vanish.", "In our tests on UO₂, CeO₂ and CeF₃, the gap in r²SCAN+U was about 1 to 3 eV too narrow (against the measured gaps in Chen and Kaltsoyannis, J. Phys. Chem. C 126, 11426, 2022; Lukens et al., Chemical Science, 2023; and Itoh et al., Journal of Luminescence, 2009).", "With spin–orbit coupling a gap in r²SCAN+U is usually too narrow, so it needn't be nearer the real one than the gap without.", "r²SCAN+U can choose the wrong magnetic order, or give one to a crystal that really has none."], "caution": "Some of these results are doubtful; see the notes after them.", "structure": {"cell": {"a": 8.6, "c": 15.249}, "sites": [["Rb", "2b", 0, 0, 0], ["Ba", "2c", "1/3", "2/3", 0.25], ["U", "2d", "2/3", "1/3", 0.25], ["I", "12i", 0.0263, 0.3769, 0.6293]], "relaxed_in": "r²SCAN+U (U = 1 eV on uranium)", "starting_structure": "a calculated one from the Alexandria database"}, "values": {"sites": {"Rb": {"Vzz_1e21_V_per_m2": 0.37, "asymmetry": 0.0, "isotope": "87Rb", "quadrupole_coupling_size_MHz": 1.21, "highest_NQR_line_MHz": 0.603}, "Ba": {"Vzz_1e21_V_per_m2": 2.39, "asymmetry": 0.0, "isotope": "137Ba", "quadrupole_coupling_size_MHz": 13.6, "highest_NQR_line_MHz": 6.82}, "U": {"Vzz_1e21_V_per_m2": null}, "I": {"Vzz_1e21_V_per_m2": -11.1, "asymmetry": 0.89, "Vzz_axis": "at 86° to its shortest bond (to U)", "isotope": "127I", "quadrupole_coupling_size_MHz": 185, "highest_NQR_line_MHz": 49.7}}}, "ground_state": {"method": "r²SCAN+U", "program": "dft", "energy_above_hull_meV_per_atom": 33, "magnetic_order": "ferromagnetic", "kind_of_order_is_decided_in_this_method": false}, "notes_on_the_results": {"notes": ["In 10²¹ V/m², Vzz comes out as −1.11 (asymmetry 0.00) at U. That isn't given as a value, since the f shell may be partly filled, and this calculation can't be relied on for which of its orbitals are filled.", "By Löwdin's projections, I's p orbital along the axis of Vzz holds 1.87 electrons, and the two across it 1.77 each on average. These counts move charge from anions to cations, so they compare only between sites with like neighbours, and to about 0.03 electron. In our tests an imbalance of under 0.2 electron followed the gradient poorly.", "Where the asymmetry is near 1, Vzz's sign and axis say little.", "The remaining notes are on the crystal's structure and ground state.", "The magnetic order is undecided, since the lowest states are too close to rank with confidence. The spins lie 8.6 Å or more apart and hardly couple, so they would be paramagnetic at all but the lowest temperatures.", "The electrons with a U may settle in several states, and this is the lowest that a search found in this cell.", "The ground state's band edges weren't searched for again with spin–orbit coupling, so its gap with that may be too wide."]}, "run_times": {"this_property": ["r²SCAN+U single point with electric field gradients (18 atoms, 48 k-points, spin-polarised): 82 s on 16 vCPUs (Intel Xeon).", "r²SCAN+U single point (18 atoms, 48 k-points, spin-polarised): 74 s on 16 vCPUs (Intel Xeon).", "Together these used 42 vCPU-minutes."]}}